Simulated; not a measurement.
{"formula": "Ag2Zr(SeO3)2F2", "space_group": "Cmce", "property": "elastic stiffness", "method": {"name": "r²SCAN, from the stresses under small strains with the atoms relaxed, at 0 K", "program": "dft", "known_error": "In our tests of r²SCAN on semiconductors and insulators without moments, the bulk modulus was typically 6% from the measured one (167 crystals), and the shear modulus 4%, mostly too high (57)."}, "notes": ["The remaining notes are on the crystal's structure and ground state.", "r²SCAN puts Cu's and Ag's filled d levels too high, so such a compound's gap is typically 0.8 to 1.5 eV too narrow, and can close."], "caution": "Some of these results are doubtful; see the notes after them.", "structure": {"cell": {"a": 7.404, "b": 31.432, "c": 6.29}, "sites": [["Ag", "8d", 0.2204, 0, 0], ["Ag", "8e", 0.25, 0.2328, 0.25], ["Zr", "8e", 0.25, 0.1193, 0.25], ["Se", "8f", 0, 0.0756, 0.6623], ["Se", "8f", 0, 0.182, 0.8721], ["O", "8f", 0, 0.0243, 0.7364], ["O", "8f", 0, 0.2353, 0.9161], ["O", "16g", 0.183, 0.0741, 0.491], ["O", "16g", 0.1823, 0.1685, 0.0259], ["F", "8f", 0, 0.0933, 0.1215], ["F", "8f", 0, 0.1453, 0.3869]], "relaxed_in": "r²SCAN", "starting_structure": "a measured one from the Crystallography Open Database"}, "values": {"bulk_modulus_GPa": null, "shear_modulus_GPa": null, "young_modulus_GPa": null, "poisson_ratio": null, "elastically_stable": null, "elastic_constants_GPa": null, "density_g_per_cm3": 5.43}, "ground_state": {"method": "r²SCAN", "program": "dft", "energy_above_hull_meV_per_atom": 0, "magnetic_order": "none"}, "notes_on_the_results": {"notes": ["A strain of about 1% moves atoms by up to 0.22 Å, too far for the stresses to be taken as linear in it, so there are no reliable elastic constants. The crystal is very soft along that motion, or unstable. Atoms of the site Ag2, counting that element's sites in the structure's order, move furthest, one of them roughly along [10−1], under the strain ε₃ = −1%, ε₆ = +1.5% (x along a and y in the plane of a and b).", "A linear fit to the stresses all the same gives, in GPa, C₁₁ = 157, C₁₂ = 35.1, C₁₃ = 29.9, C₂₂ = 67.8, C₂₃ = 31.9, C₃₃ = 56.9, C₄₄ = 9.8, C₅₅ = 21.0, C₆₆ = −7.7 (atoms relaxed under strains of about 1%, x along a and y in the plane of a and b). By those the crystal would be mechanically unstable, but such a fit can't show that it is. These numbers may be far off, and don't count as results."]}, "run_times": {"this_property": ["r²SCAN relaxation in a fixed cell for the elastic constants, 6 runs (52 atoms, 32 k-points): from 43 s (6 steps) to 3.3 min (8 steps) on 16 vCPUs, summing to 9.0 min."]}}